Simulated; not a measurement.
{"formula": "Cu2Al2Se3S", "space_group": "C2", "property": "surface energy and band edges", "of": {"face": "(1 1 0)", "terminations": ["Cu, with Se at 0.50 Å beneath it as cut", "Se, with Al at 0.65 Å and Se at 1.23 Å beneath it as cut"]}, "method": {"name": "r²SCAN on a slab, with HSE06 for the band edges that are marked so", "program": "dft", "known_error": "In our tests on ten faces, ionisation energies were on average 0.4 eV off in HSE06 and 0.8 in r²SCAN, and up to 1.1 and 1.7 too low (MgO), and seven faces' affinities 0.3 and 0.4 eV off on average, and up to 0.9 and 1.2; the surface energy is untested."}, "notes": ["The cut breaks 8.9 Cu–Se (2.42 to 2.44 Å) and 3.0 Al–Se (2.40 Å) bonds per nm², for the two new faces together.", "The slab's two sides differ, so its energy and stress are their means, and any pair of numbers is in the order of the terminations.", "The slab is bare and stoichiometric. A learned potential (PET-OMat) chose its cut and starting positions, from which r²SCAN relaxed it, with its middle held. A reconstruction may have been missed.", "The remaining notes are on the crystal's structure and ground state.", "r²SCAN puts Cu's and Ag's filled d levels too high, so such a compound's gap is typically 0.6 to 1.1 eV too narrow, and can close."], "caution": "Some of these results are doubtful; see the notes after them.", "structure": {"cell": {"a": 12.183, "b": 5.52, "c": 5.516, "beta": 116.53}, "sites": [["Cu", "4c", 0.1179, 0, 0.8519], ["Al", "4c", 0.1227, 0.4793, 0.3787], ["Se", "2a", 0, 0.7332, 0], ["Se", "4c", 0.2502, 0.7341, 0.7502], ["S", "2b", 0, 0.2471, 0.5]], "relaxed_in": "r²SCAN", "starting_structure": "a calculated one from the Open Quantum Materials Database", "slab": {"atoms": 40, "thickness_A": 24.6, "surface_cell": {"a": 5.52, "b": 6.69, "gamma": 114.0}}}, "values": {"mean_surface_energy_J_per_m2": 0.48, "ionisation_energy_eV": [5.16, 5.61], "electron_affinity_eV": [3.48, 3.93], "ionisation_energy_hse06_eV": [5.84, 6.22], "electron_affinity_hse06_eV": [3.37, 3.75], "mean_tensile_surface_stress_averaged_over_directions_N_per_m": 0.2, "outer_atoms_move_out_from_slab_middle_A": [{"Cu": -0.91}, {"Se": -0.05}]}, "ground_state": {"method": "r²SCAN", "program": "dft", "energy_above_hull_meV_per_atom": 4, "magnetic_order": "none"}, "notes_on_the_results": {"notes": ["Relaxing moves Cu atoms by up to 1.1 Å, so the values are of a face that has rearranged, and may no longer end as it was cut.", "Another cut of this face gives 0.51 J/m², as the mean of its two sides."]}, "run_times": {"this_property": ["The learned potential PET-OMat, first guess at the structure, which DFT may not use (8 atoms): 8 s on 4 vCPUs (Intel Xeon).", "The learned potential PET-OMat, screening and relaxations of candidate slabs, 3 runs (at most 128 atoms): from 50 s (1 face) to 2.5 min (15 faces) on 16 vCPUs, summing to 4.5 min.", "r²SCAN single point, 8 runs (40 atoms, 12 k-points, cell with vacuum): 22 to 38 s each on 16 vCPUs (AMD EPYC), summing to 3.8 min.", "r²SCAN single point, 11 runs: from 10 s (8 atoms, 60 k-points) to 56 s (24 atoms, 12 k-points, cell with vacuum) on 4 vCPUs, summing to 5.2 min.", "r²SCAN relaxation in a fixed cell, 8 runs (9 k-points, cell with vacuum): from 14 s (24 atoms, 5 steps) to 36 s (40 atoms, 4 steps) on 16 vCPUs (AMD EPYC), summing to 3.4 min.", "r²SCAN single point with band energies, 4 runs (40 atoms, 12 k-points, bands at 29 k-points, cell with vacuum): 62 to 95 s each on 16 vCPUs (AMD EPYC), summing to 4.9 min.", "r²SCAN single point with band energies, 2 runs (8 atoms, bands at 1 k-point): 8 s (50 k-points) and 10 s (60 k-points) on 4 vCPUs (AMD EPYC).", "HSE06 single point with band energies (8 atoms, 60 k-points, bands at 2 k-points): 31 s on 16 vCPUs (AMD EPYC).", "HSE06 single point, 4 runs (24 atoms, 6 k-points, cell with vacuum): 4.2 to 5.0 min each on 16 vCPUs (AMD EPYC), summing to 18 min.", "Together these used 9.9 vCPU-hours.", "These runs were for 4 cuts of its faces together."]}}